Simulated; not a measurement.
{"fragment": "BN", "formula": "BN", "face": "CoSi(100)", "about": "Part of a survey of atoms and small clusters of C, B, Si and P, some with N or O, which a precursor or co-reactant might leave in the thermal atomic layer deposition of CoSi on itself. The slab was cut from the crystal at rev-vdW-DF2's lattice (a = 4.419 Å), and is 7.5 Å thick, with its lowest 50% of atoms held and Co and Si outermost. In rev-vdW-DF2 it had the lowest surface energy, by only 1 to 3%, of 29 endings of 6 low-index faces that aren't polar, each in its smallest cell, at chemical potentials midway between those of the film's equilibria with its two neighbouring solids. In rev-vdW-DF2's tests of this slab with Cl, CO and an adatom, a finer k-mesh than the energies' moved an energy of adsorption by up to 0.008 eV (0.5%), a wider cell (where the site was the same) by 0.005 eV (0.3%), and more held layers by 0.01 eV (0.7%), where the percentages are of those energies' mean size. The clean slab has no moment in rev-vdW-DF2, but r²SCAN+rVV10 has a magnetic state that is 20 meV an atom lower, which isn't used.", "method": "Plane-wave PAW DFT. rev-vdW-DF2 made the structures and vibrations, from starts that learned potentials proposed, and r²SCAN+rVV10, optB88-vdW and RPBE are single points on those structures. optB88-vdW is close kin to rev-vdW-DF2, so their agreement shows little, and RPBE has no dispersion, so it binds large fragments too weakly. A star marks what is adsorbed. Each fragment is alone in its cell on a clean face, where a film that grows is crowded and rough. Energies are electronic, with no zero-point energy unless they say so. The slab is Co48Si48, with its lowest 48 atoms held, in a cell of 1.17 nm² by 22.5 Å, with a dipole correction. Its k-mesh is 2×2 shifted for structures and 3×3 for energies, which are extrapolated from a Gaussian smearing of 0.2 eV. Each energy had a search for lower electronic states. rev-vdW-DF2's also tested for a magnet, and the other methods have spin only where it found one. Free molecules and solids were relaxed in rev-vdW-DF2 too, in cells and meshes of their own, and each method has one cutoff for them and the slab. Atoms count as bonded within 1.22 times the sum of their covalent radii plus 0.1 Å, and hollows of different stacking aren't told apart. Wavenumbers are with the slab held still, so by the reduced mass the stretch of a bond to one of its atoms is too low, by up to about half where that atom is much the lighter.", "search": "The learned potential PET-MAD relaxed 40 starts, which were made by docking it at random sites. It then tried 16 changes to the lowest. Another learned potential relaxed 48 more starts. DFT relaxed 5 of the proposed structures.", "known_errors": ["Against 9 binding energies of H, O and small molecules on Ru, Rh and Ir, derived from measurements, the mean absolute error was 0.33 eV (29% of the mean size) in rev-vdW-DF2, 0.49 (43%) in r²SCAN+rVV10, 0.33 (29%) in optB88-vdW and 0.29 (25%) in RPBE. In rev-vdW-DF2, all of them were too strong. RPBE's error is mostly that of NH₃ and two alkanes, which it binds too weakly or not at all. In rev-vdW-DF2, 7 differences between them of over 0.2 eV (0.61 on average) were 25% off, and 100% had the right sign. So rev-vdW-DF2 missed our pass mark (0.2 eV and 25%, with differences under 50% off and 85% right in sign). Trends between faces are barely tested. No measured case had a halogen, a precursor or a large ligand, or was on Mo or a compound.", "No measured case had B, Si, P, a bare cluster or a C–C scission, and the error in an energy of formation grows with each atom.", "A random 75 early fragments were searched again, about three times as hard and from another seed. In rev-vdW-DF2 that found a state over 0.1 eV lower (3% of a mean formation energy) in 6 of them, by at most 0.8 eV. The larger ones among them had had about 50 to 65 starts on PET-MAD, where later ones have 112."], "formation_energy_eV": {"reaction": "BH3(g) + NH3(g) → BN* + 3 H2(g)", "rev-vdW-DF2": -0.51, "r²SCAN+rVV10": -0.46, "optB88-vdW": -0.46, "RPBE": 0.05, "range": "0.56 eV, 151% of their mean size (0.05 eV without RPBE)", "signs": "differ, but only by RPBE's"}, "in_rev-vdW-DF2": {"bonded": "B to 2 Co and 1 Si; N to 1 Co and 1 Si", "bonds_to_the_slab_Å": {"B1–Co(s)": [1.93, 2.38], "B1–Si(s)": [2.17], "N2–Si(s)": [1.8], "N2–Co(s)": [2.07]}, "own_bonds_Å": {"B1–N2": 1.38}, "bader_charge_e": -1.15, "bader_charges_e": {"B1": 0.78, "N2": -1.94}, "work_function_eV": {"clean": 4.79, "with_it": 5.01}, "d_band_centre_of_the_bonded_atoms_when_clean_eV": -1.15, "largest_move_of_a_slab_atom_Å": 0.3, "wavenumbers_cm-1": "233 260 295 481 550 1235", "poses_and_their_eV_above_it_on_the_structures_mesh": [["B to 2 Co and 1 Si; N to 1 Co and 1 Si", 0.0], ["B to 2 Co and 2 Si; N to 1 Co and 1 Si", 0.01], ["B to 2 Co and 2 Si; N to 1 Co and 1 Si", 0.17], ["B to 2 Co and 1 Si; N to 1 Co and 1 Si", 0.17], ["B to 1 Co and 2 Si; N to 2 Co and 1 Si", 0.54]], "structure_Å": "B1 0.00 0.00 0.96; N2 1.12 0.75 1.25; Co(s) 0.76 -1.28 -0.90; Si(s) -0.34 1.05 -0.90; Co(s) -1.58 -0.59 0.02; Si(s) 2.40 0.28 0.08; Co(s) 1.23 2.44 0.06"}, "run_times": ["a search for a fragment's poses with the learned potential PET-MAD (98 atoms): 189 s on 16 vCPUs (AMD EPYC).", "relaxations with a learned potential, and not DFT (98 atoms): 8 s on one shared H100.", "rev-vdW-DF2 relaxation of a slab, 6 runs (96 to 98 atoms): 26 to 151 s each on 16 vCPUs (AMD EPYC, Intel Xeon).", "rev-vdW-DF2 single point on a slab, with a search for lower electronic states, 4 runs (96 to 98 atoms): 20 to 610 s each on 16 vCPUs (AMD EPYC).", "r²SCAN+rVV10 single point on a slab, with a search for lower electronic states, 2 runs (96 to 98 atoms): 140 to 290 s each on 16 vCPUs (AMD EPYC, Intel Xeon).", "optB88-vdW single point on a slab, with a search for lower electronic states, 2 runs (96 to 98 atoms): 38 to 169 s each on 16 vCPUs (AMD EPYC, Intel Xeon).", "RPBE single point on a slab, with a search for lower electronic states, 2 runs (96 to 98 atoms): 33 to 39 s each on 16 vCPUs (AMD EPYC).", "rev-vdW-DF2 force constants of an adsorbate by finite differences in the DFT code (98 atoms): 202 s on 16 vCPUs (AMD EPYC)."]}